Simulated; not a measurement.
{"formula": "Ga2Te3", "space_group": "Cc", "property": "point defect", "of": {"defect": "Si on Ga's site", "site": ["Ga", "4a", 0.0283, 0.2497, 0.5032]}, "method": {"name": "HSE06 supercell at one k-point, with the atoms held where r²SCAN+rVV10 left them after a search in PBEsol, and corrected for its size", "program": "VASP 6.6.1, with our DFT code for the band gap and the permittivities, and pydefect 0.10.1 for the correction", "known_error": "Twenty donors' levels were 0.13 eV from measured ones on average, but the eight deeper than 0.1 eV were 0.3 off and the worst 1.2."}, "notes": ["Charges from +1 to −1 were calculated, in a supercell of 50 atoms whose images lie 11.7 Å apart. There, at one mean-value k-point, away from Γ, VASP relaxed 13 defect structures with PBEsol, and then, with r²SCAN+rVV10, the best at each charge that the defect held. A relaxation stops, often at its first step in the second functional, once it is predicted to gain under 4 meV more in the first or 8 meV in the second, and that gain is counted. One that runs out of steps may have up to 50 meV left. The size correction (after Kumagai and Oba) uses a static permittivity of 12.0 to 15.3 by axis. Of two sites it is on the one that is lowest at a charge of +1, by 0.03 eV in PBEsol. Its other charges were started only there, and on another site its levels may differ.", "Only the nearest neighbours are listed, so longer bonds may be left out.", "The remaining notes are on the crystal's structure and ground state.", "Without spin–orbit coupling, a narrow gap in r²SCAN+rVV10 of a compound of Sb, Te, Hg or Tl can be too wide as well as too narrow.", "With spin–orbit coupling a gap in r²SCAN+rVV10 is usually too narrow, so it needn't be nearer the real one than the gap without."], "structure": {"cell": {"a": 7.231, "b": 12.634, "c": 7.21, "beta": 108.83}, "sites": [["Ga", "4a", 0, 0.0866, 0], ["Ga", "4a", 0.0283, 0.2497, 0.5032], ["Te", "4a", 0.1275, 0.4176, 0.3581], ["Te", "4a", 0.1384, 0.2637, 0.8915], ["Te", "4a", 0.1697, 0.0772, 0.3873]], "relaxed_in": "r²SCAN+rVV10", "starting_structure": "a calculated one from the Materials Project"}, "values": {"host_band_gap_eV": 1.35, "stable_charges": [1, -1], "transition_levels": [{"charges": "+1/-1", "above_valence_band_eV": 1.06, "below_conduction_band_eV": 0.29}]}, "ground_state": {"method": "r²SCAN+rVV10", "program": "our DFT code", "energy_above_hull_meV_per_atom": 0, "magnetic_order": "none"}, "notes_on_the_results": {"notes": ["VASP then ran HSE06 on three of the defect's structures and on the perfect cell, with the atoms held. Those are the states that were stable in r²SCAN or might become so, and the hybrid hasn't tested any other charge. The valence-band top is the perfect cell's highest level, moved by r²SCAN's step from its k-point to the true top, and the gap of 1.3 eV is HSE06's by our DFT code. These values leave out spin–orbit coupling, which narrows the ground state's gap by 0.16 eV.", "As the Fermi level rises through the gap, the defect's charge goes from +1 to −1. (+1/−1) lies 1.06 eV above the valence-band top and 0.29 eV below the conduction-band bottom. It takes more than one electron at once (negative U), and there the charge 0 lies 0.13 eV higher.", "Counting from the valence-band top, the study from r²SCAN+rVV10's energies, in the same gap, has (+1/−1) at 0.98 eV.", "At a charge of +1, it has 4 Te at 2.49 to 2.60 Å, where Ga had 4 Te at 2.57 to 2.68 Å. At a charge of −1, it has 3 Te at 2.58 to 2.67 Å and 2 Ga at 3.01 Å, where Ga had 4 Te at 2.57 to 2.68 Å (of which 1 Te is now 4.27 Å away), and lies 1.7 Å off the site."]}, "run_times": {"this_property": ["Our DFT code, r²SCAN single point, 2 runs (10 atoms): 14 s (36 k-points) and 27 s (5×5×5 k-mesh) on 4 vCPUs (AMD EPYC).", "Our DFT code, r²SCAN single point with band energies (10 atoms, 36 k-points, bands at 79 k-points): 18 s on 16 vCPUs (AMD EPYC).", "Our DFT code, r²SCAN single point with band energies, 3 runs (10 atoms): from 18 s (4×4×4 k-mesh, bands at 4 k-points) to 26 s (36 k-points, bands at 46 k-points) on 4 vCPUs (AMD EPYC), summing to 68 s.", "Our DFT code, HSE06 single point with band energies (10 atoms, 60 k-points, bands at 5 k-points): 5.0 min on 16 vCPUs (AMD EPYC).", "Our DFT code, r²SCAN DFPT Γ-point phonons, permittivity and Born charges with their ground state (10 atoms, 80 k-points, 6×6×6 k-mesh for the density and further k-points of its own for the field's response): 3.9 min on 16 vCPUs (AMD EPYC).", "pydefect, finite-size charge corrections, 14 runs: 2 to 3 s each on 4 vCPUs (AMD EPYC), summing to 38 s.", "Its runs, timed or not, include those on the perfect crystal, and the semilocal search for the defect's structures."]}}